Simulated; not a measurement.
{"formula": "CsAgHgSe2", "space_group": "Cmme", "property": "relaxed structure and formation energy", "method": {"name": "r²SCAN+rVV10", "program": "dft"}, "notes": ["A learned potential took the relaxation's first steps, and DFT finished it. No distortion of lower symmetry was looked for, except any that an order of spins or orbitals brings, so the crystal may be unstable against one.", "The values with spin–orbit coupling rest on a further run, with no atom moved. All the others leave it out.", "The hull is built from a list of measured and predicted phases of these elements, in the same method. Most of those were relaxed by a learned potential and then loosely by DFT, which in a few left the potential's cell as it was.", "In our tests the cohesive energies of 22 transition metals missed by 0.4 eV per atom on average, and a compound carries its elements' errors in proportion.", "Our list of phases has no other structure of this formula, so none was compared.", "r²SCAN+rVV10 puts Cu's and Ag's filled d levels too high, so such a compound's gap is typically 0.6 to 1.1 eV too narrow, and can close."], "values": {"formation_energy_eV_per_atom": -0.632, "energy_above_hull_meV_per_atom": 33, "cohesive_energy_eV_per_atom": 2.65, "band_gap_eV": 1.41, "gap_is_direct": false, "least_direct_gap_eV": 1.84, "density_g_per_cm3": 6.55, "volume_Å3_per_atom": 30.4, "magnetic_order": "none", "formation_energy_with_spin_orbit_eV_per_atom": -0.636, "band_gap_with_spin_orbit_eV": 1.39, "least_direct_gap_with_spin_orbit_eV": 1.82, "dimensions_of_bonding": 3, "is_polar": false, "nearest_neighbours_Å": {"Ag–Se": 2.47, "Hg–Se": 2.73, "Cs–Se": 3.67}, "neighbours": {"Cs": "8 Se (2 at 3.67, 4 at 3.79 and 2 at 3.89 Å) [CsSe₈ cube]", "Ag": "2 Se at 2.47 Å (180° apart)", "Hg": "4 Se at 2.73 Å and 2 Hg at 3.25 Å [HgSe₄ tetrahedron, angles 105 to 117°]", "Se": "1 Ag at 2.47 Å, 2 Hg at 2.73 Å and 4 Cs (1 at 3.67, 2 at 3.79 and 1 at 3.89 Å)"}, "shortest_distances_of_other_pairs_Å": {"Ag–Ag": 3.25, "Ag–Hg": 3.63, "Cs–Ag": 3.91}, "lowest_mixture_of_other_formulas": [{"formula": "Cs2Hg3Se4", "space_group": "Ibam", "share_of_atoms": 0.6, "formation_energy_eV_per_atom": -0.754, "structure_is_from": "the Materials Project"}, {"formula": "CsAg3Se2", "space_group": "C2/m", "share_of_atoms": 0.4, "formation_energy_eV_per_atom": -0.534, "structure_is_from": "the Materials Project"}], "energy_above_that_mixture_meV_per_atom": 33}, "structure": {"cell": {"a": 6.509, "b": 14.377, "c": 6.498}, "sites": [["Cs", "4g", 0, 0.25, 0.2388], ["Ag", "4c", 0, 0, 0], ["Hg", "4b", 0.25, 0, 0.5], ["Se", "8m", 0, 0.1159, 0.7194]], "relaxed_in": "r²SCAN+rVV10", "before_relaxation": {"source": "a calculated one from the Alexandria database", "space_group": "Cmme", "cell": {"a": 6.863, "b": 14.47, "c": 6.706}, "sites": [["Cs", "4g", 0, 0.25, 0.245], ["Ag", "4c", 0, 0, 0], ["Hg", "4b", 0.25, 0, 0.5], ["Se", "8m", 0, 0.1116, 0.7162]]}}, "notes_on_the_results": {"notes": ["Through its 4 Se, Hg shares edges with 2 Hg. That count leaves out Cs and Ag.", "The formation energy is relative to bcc Cs, fcc Ag, solid Hg and trigonal Se.", "No moments survive from a start with parallel spins.", "The band gap is indirect, from the zone-boundary point k = (0, 0, 0.5) to Γ. The least direct gap lies at the zone-boundary point k = (0, 0, 0.5). Here k is in the reciprocal axes of the conventional cell."], "on_the_method": {"known_error": "On compounds with a large volume per atom in our tests, it missed measured formation enthalpies by 0.06 eV per atom and volumes by 1.7% on average. Its competing phases and elements may have used any of our builds. Put on one zero, their energies agreed within 0.13 meV per atom in nine of ten, but about one magnetic run in fifty ended in another state."}}, "run_times": {"relaxation_and_ground_state": ["The learned potential PET-MAD, first guess at the structure, which DFT may not use (10 atoms): 10 s on 4 vCPUs (Intel Xeon).", "r²SCAN+rVV10 single point, 3 runs (10 atoms): from 8 s (3×3×3 k-mesh) to 18 s (128 k-points) on 4 vCPUs (Intel Xeon), summing to 41 s.", "r²SCAN+rVV10 relaxation (10 atoms, 36 k-points, 6 steps): 20 s on 4 vCPUs (Intel Xeon).", "r²SCAN+rVV10 single point with band energies (10 atoms, 36 k-points, bands at 63 k-points): 9 s on 16 vCPUs (Intel Xeon).", "r²SCAN+rVV10 single point with band energies, 2 runs (10 atoms, 36 k-points): 15 s (bands at 16 k-points) and 15 s (bands at 14 k-points) on 4 vCPUs (Intel Xeon).", "r²SCAN+rVV10+SOC single point with band energies (10 atoms, 3×3×3 k-mesh, bands at 11 k-points): 14 s on 16 vCPUs (Intel Xeon).", "Together these used 13 vCPU-minutes."]}}